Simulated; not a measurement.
{"formula": "Sr4CrMoO8", "space_group": "C2/m", "property": "refractive index and optical absorption", "method": {"name": "r²SCAN+U by independent particles, moved to HSE06's gap, without excitons, local fields, phonons or spin–orbit coupling", "program": "dft", "known_error": "We have no test on magnets, and in our tests on 54 other crystals with direct gaps over 1.2 eV, it missed the refractive index measured below the gap by 3% on average."}, "notes": ["Those differ slightly, which adds to the error of any difference between the runs, and can by itself fail a check.", "In a magnet one shift for all transitions is crude, and those within an ion's own shell, which colour many such crystals, are missing.", "The onsets share the error of HSE06's gap. In our tests on 44 magnetic insulators of 3d metals, HSE06 missed the measured gap, mostly an edge of absorption, by 0.7 eV on average, and was usually too wide.", "The remaining notes are on the crystal's structure and ground state.", "The gap in r²SCAN+U may be too narrow, but a U on Mo or W can also open a gap in a crystal that is really a metal.", "r²SCAN+U can choose the wrong magnetic order, or give one to a crystal that really has none."], "caution": "Some of these results are doubtful; see the notes after them.", "values": {"refractive_index_at_long_wavelengths": 2.19, "electronic_permittivity": 4.81, "refractive_index_at_589_nm": 2.38, "refractive_index_at_589_nm_by_polarisation": {"along b": 2.19, "at 44° from a": 2.29, "at 45° from c": 2.65}, "birefringence_at_long_wavelengths": 0.182, "birefringence_at_589_nm": 0.453, "abbe_number": null, "onset_of_direct_absorption_at_1_per_μm_eV": 2.36, "onset_above_band_gap_eV": 0.6, "onset_of_direct_absorption_at_10_per_μm_eV": 2.42, "direct_absorption_at_589_nm_per_μm": 0.073, "efficiency_of_an_ideal_solar_cell_0.5_μm_thick_by_direct_absorption_percent": 12.2}, "structure": {"cell": {"a": 5.483, "b": 12.734, "c": 5.48, "beta": 91.37}, "sites": [["Sr", "4g", 0, 0.3512, 0], ["Sr", "4h", 0, 0.1462, 0.5], ["Cr", "2a", 0, 0, 0], ["Mo", "2d", 0, 0.5, 0.5], ["O", "4g", 0, 0.1596, 0], ["O", "4h", 0, 0.3394, 0.5], ["O", "4i", 0.247, 0, 0.7503], ["O", "4i", 0.255, 0, 0.2534]], "relaxed_in": "r²SCAN+U (U = 1 eV on Cr and 2.7 eV on Mo)", "starting_structure": "a guess, made by putting other elements into another crystal's structure, and relaxing or resizing it with learned potentials"}, "ground_state": {"method": "r²SCAN+U", "program": "dft", "energy_above_hull_meV_per_atom": 0, "magnetic_order": "antiferromagnetic"}, "notes_on_the_results": {"notes": ["Every transition is moved up by 0.37 eV, which makes the least direct gap 1.77 eV, as in HSE06. That is also its band gap.", "The transition across r²SCAN+U's least direct gap is forbidden or nearly so: its Kane energy 2|p|²/m is under 0.01 eV. No transition at that point up to 3.0 eV higher has a mean Kane energy of 1 eV.", "Direct absorption that is under 1 per μm, but can still matter in a thick piece, begins at the least direct gap of 1.77 eV.", "Some polarisation reaches 1 per μm at 2.31 eV, and at 2.93 eV all of them do, a spread of 0.62 eV. The first polarisation lies at 48° from c and the last along b, 67° apart.", "Up to 9 eV, the mean ε₂, smoothed, has 5 peaks, of which the lowest in energy and the most prominent are 2.3 at 2.7 eV, 4.0 at 4.8 eV, 3.9 at 6.7 eV and 4.6 at 8.1 eV.", "Light of 589 nm lies above the direct gap, so the index there is the real part of a complex one, which we haven't tested and which can change fast with the wavelength. The mean index rises by 0.1524 from 656 to 486 nm, for an Abbe number of 9.1, which doesn't count, since the crystal absorbs at or near those wavelengths.", "Sunlight (AM1.5G) offers 20.6 mA/cm² above the band gap of 1.76 eV, of which a film 500 nm thick on a mirror, with no reflection at its front, absorbs 9.2. With only the radiative loss of a perfect absorber with that gap, a film's efficiency would be 12.2%.", "HSE06 can hold up moments and open a false gap in a compound of a 4d or 5d metal that is really a metal, as many ruthenates and molybdates are."]}, "run_times": {"this_property": ["HSE06 single point with band energies (28 atoms, 18 k-points, bands at 7 k-points, spin-polarised): 78 s on 16 vCPUs (AMD EPYC).", "PBEsol+U single point, 2 runs (28 atoms, 12 k-points, spin-polarised): 14 to 17 s each on 4 vCPUs (AMD EPYC).", "PBEsol+U search for the lowest filling of the orbitals (28 atoms, 12 k-points, spin-polarised, light settings): 1.8 min on 4 vCPUs (AMD EPYC).", "HSE06 single point with band energies (28 atoms, 18 k-points, bands at 7 k-points, spin-polarised): 8.8 min on 16 vCPUs (AMD EPYC).", "r²SCAN+U single point with independent-particle optics, 2 runs (28 atoms, 120 k-points, spin-polarised): 85 s (1 k-point for the optics, 96 empty bands) and 63 min (143 empty bands) on 16 vCPUs (AMD EPYC).", "Together these used 20 vCPU-hours."]}}